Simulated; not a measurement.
{"material": "amorphous SiO₂/largely crystalline HfO₂ with an oxide layer of 75% Ba and 25% Eu", "family": "dipole layers between amorphous silica and largely crystalline hafnia", "design": {"dopant": "Eu", "codopant": "Ba", "share": 75}, "added_cations_1e14_per_cm2": {"Ba": 5.44, "Eu": 1.81}, "method": "Learned potentials made this structure. NEP89 quenched the two films, and PET-MAD relaxed them, and then, with every mass set to 25 u, melted the middle of the stack at 5000 K, held it at 3200 K for 4.5 ps, cooled it to 1400 K in 9 ps and then to 100 K, and relaxed it. r²SCAN in VASP at 420 eV (PAW, Γ point, dipole correction) then relaxed it for up to 12 steps, towards 0.12 eV/Å. Atoms tagged 0 stayed where the potentials put them, and those tagged 2 moved as one body. A threshold shift is the vacuum step of a blank, which is the same stack with a layer of HfO₂, less this stack's. The learned potential is poor for open 4f shells, so it melted Y in place of Eu, and only the DFT relaxation tells the two apart. There Eu is trivalent, with its 4f electrons held in the core, so their levels are left out of the gap. Our DFT code has no PAW file of Eu, Gd or Yb with 4f in the core, so VASP calculated these cells. The undoped ones are our DFT code's.", "check_against_measurements": "This method missed its check: for six elements, differences between mean shifts were 0.32 V off, where 0.25 was allowed and predicting no change gives 0.44. That supports a large change's direction, and not its size. The other quantities are unchecked. No measured shift was compared for Ba. No measured shift was compared for Eu.", "limits": "There is no silicon channel, gate metal or fixed charge, and the layer was put at the interface by hand. The potentials have no explicit long-range electrostatics. PET-MAD's energies favour large dipoles more than r²SCAN's do, so it probably exaggerates differences between layers. The slab's free faces can set its gap. The melt's height is fixed by an assumed volume for each oxide, which the added thickness mostly repeats.", "note": "This is one small glass. Its step scatters from glass to glass by 0.6 to 1.2 V, depending on the layer, so only the mean of many is a prediction. A state's shares are of its weight inside VASP's PAW spheres, and another division would give other shares.", "zero_of_the_shifts": "The blank only adds HfO₂ to HfO₂, which should shift nothing, yet its vacuum step lies 0.26 ± 0.05 V from that of the stack with no layer, for an unknown cause. So the zero of these shifts is unsure by about that much, and those from the blank were mostly more negative than the measured ones.", "threshold_shift_of_all_cells_V": {"mean": -1.198, "standard_error": 0.086, "cells": 127, "mean_from_the_stack_with_no_layer": -0.934}, "r2SCAN": {"vacuum_step_hafnia_less_silica_eV": -0.758, "slab_gap_eV": 4.162, "highest_filled_state_shares": {"O": 0.95, "Si": 0.0, "Hf": 0.05, "Ba": 0.0, "Eu": 0.0}, "lowest_empty_state_shares": {"O": 0.43, "Si": 0.11, "Hf": 0.22, "Ba": 0.16, "Eu": 0.07}, "threshold_shift_V": -0.193, "largest_force_left_eV_per_angstrom": 0.151, "dopants": {"Ba": {"effective_coordination_number": 6.14, "oxygen_bond_angstrom": 2.763, "share_of_its_oxygens_on_Si": 0.51, "share_of_its_oxygens_on_Hf": 0.57}, "Eu": {"effective_coordination_number": 5.64, "oxygen_bond_angstrom": 2.315, "share_of_its_oxygens_on_Si": 0.33, "share_of_its_oxygens_on_Hf": 0.83}}, "Si_O_Si_bridges": 44, "oxygens_on_one_Si": 10, "O_O_bonds": 0}, "structure_from_the_learned_potentials": {"cell_angstrom": [10.5, 10.5, 30.0], "elements": "O O O O Si O O Si O O O Si O O Si O O Si O O O O O O O O O O Si O Si O Si O O Si O Si O O O O Si O Si O O Si O O Si Si Si O O Si O O O O O Si Si O Si Si O Si Si Si O O O O O O O O O O Hf Hf Hf Hf Hf O Hf O O Hf Hf O O O O O O O O Hf O O O Hf Hf O Hf O O Hf Hf O Hf O O Hf O O O O O O Hf O O Hf Hf Hf O O Hf Hf Hf O Hf O O O O O O O O O Ba O O O Ba O Ba O O Ba O O Eu Ba O Ba Eu", "tags": "01000010101100001000110010110110011101110110101010101000111111100011011021212121222121112212122222112212122111122221211112211211211122221111122111111111111111111", "positions_angstrom": [[1.927, 1.31, 7.884], [8.907, 10.12, 12.557], [3.949, 4.829, 6.113], [0.362, 1.265, 5.763], [1.901, 1.433, 6.251], [4.692, 8.739, 5.628], [9.203, 6.064, 16.249], [2.369, 4.428, 6.242], [1.878, 2.306, 19.152], [0.579, 6.617, 7.686], [1.423, 6.161, 13.976], [5.311, 6.677, 14.182], [9.398, 4.539, 7.464], [5.057, 4.369, 8.313], [8.849, 8.543, 6.308], [2.846, 0.21, 5.736], [9.866, 7.746, 10.144], [0.757, 1.27, 9.0], [10.086, 7.746, 5.587], [2.122, 8.178, 6.108], [8.185, 9.693, 9.982], [8.825, 3.5, 11.092], [7.41, 8.107, 5.675], [7.438, 3.297, 8.689], [3.674, 3.11, 10.393], [5.612, 6.641, 6.922], [4.776, 7.913, 9.824], [2.144, 0.91, 10.294], [5.364, 5.053, 6.882], [2.397, 3.704, 16.791], [3.01, 1.891, 11.276], [6.166, 9.104, 7.747], [8.04, 3.655, 7.212], [2.125, 2.139, 12.584], [0.067, 5.096, 9.786], [8.924, 6.827, 11.063], [9.86, 1.13, 8.196], [9.483, 9.012, 9.198], [4.33, 1.054, 11.96], [0.41, 2.567, 9.949], [2.357, 2.89, 5.689], [7.843, 7.799, 11.825], [7.609, 4.134, 10.116], [6.804, 4.389, 6.401], [2.792, 2.481, 17.834], [1.598, 4.3, 7.698], [3.841, 8.92, 11.803], [5.981, 8.136, 6.439], [6.379, 9.944, 12.032], [1.528, 5.65, 5.488], [4.863, 10.128, 11.406], [9.491, 1.085, 6.608], [4.685, 4.301, 9.936], [8.904, 10.156, 6.157], [3.611, 9.394, 7.934], [0.962, 7.053, 6.169], [2.694, 1.274, 16.738], [0.82, 4.401, 12.037], [8.037, 5.719, 10.241], [0.31, 9.961, 9.411], [6.13, 3.942, 10.749], [7.87, 9.426, 11.554], [4.018, 7.182, 11.219], [8.875, 8.168, 7.882], [4.966, 9.235, 8.826], [0.256, 5.11, 8.202], [4.081, 5.673, 10.466], [10.445, 3.824, 10.782], [3.306, 9.262, 6.335], [1.109, 6.035, 12.42], [5.148, 10.464, 9.836], [8.444, 2.309, 6.388], [2.563, 6.523, 24.45], [2.587, 0.131, 20.816], [2.559, 1.274, 24.453], [5.826, 4.477, 16.842], [6.061, 8.963, 24.509], [2.007, 9.758, 14.67], [4.308, 1.313, 22.499], [4.373, 0.273, 18.663], [9.562, 5.152, 22.979], [4.311, 2.566, 24.083], [0.812, 7.815, 24.08], [9.326, 4.182, 19.185], [7.81, 7.816, 24.08], [2.904, 8.941, 17.121], [0.837, 6.318, 20.369], [9.515, 10.438, 20.818], [7.81, 1.316, 22.498], [0.811, 2.565, 24.081], [0.767, 0.948, 20.2], [2.562, 8.964, 24.512], [8.117, 3.184, 14.982], [0.813, 4.037, 22.692], [0.807, 1.315, 22.497], [2.561, 3.715, 24.51], [9.56, 6.52, 24.451], [7.808, 6.566, 22.496], [4.808, 8.271, 19.688], [0.226, 6.79, 17.3], [6.059, 6.522, 24.45], [9.561, 3.711, 24.504], [2.3, 7.704, 20.108], [2.563, 10.402, 22.984], [1.292, 10.22, 16.504], [6.061, 1.273, 24.453], [6.061, 5.152, 22.98], [6.79, 6.103, 14.609], [9.576, 5.333, 20.87], [7.68, 4.76, 16.089], [3.102, 9.335, 19.107], [7.811, 9.289, 22.693], [6.061, 10.402, 22.983], [9.562, 8.96, 24.504], [6.062, 3.714, 24.507], [7.903, 1.13, 20.206], [4.309, 6.563, 22.494], [7.372, 0.448, 15.304], [4.358, 5.734, 18.605], [1.125, 10.231, 18.646], [7.992, 0.643, 18.257], [4.311, 4.037, 22.693], [4.311, 7.814, 24.081], [0.494, 5.079, 18.652], [9.647, 2.396, 20.008], [7.811, 2.566, 24.081], [5.962, 4.402, 18.994], [8.497, 1.516, 16.522], [4.311, 9.287, 22.694], [2.522, 5.263, 20.869], [3.76, 5.114, 16.824], [4.086, 6.612, 20.417], [9.563, 10.402, 22.981], [0.815, 9.288, 22.694], [2.561, 5.152, 22.98], [7.81, 4.038, 22.692], [6.258, 0.137, 20.843], [10.21, 7.491, 19.078], [4.244, 3.027, 18.429], [2.165, 6.382, 16.786], [7.682, 5.36, 18.67], [9.561, 1.27, 24.453], [0.81, 6.563, 22.496], [4.148, 5.763, 14.952], [1.204, 9.777, 12.038], [4.997, 8.136, 14.846], [10.332, 1.078, 16.007], [10.003, 6.491, 12.249], [8.468, 8.362, 14.693], [8.623, 3.368, 17.428], [4.96, 10.407, 16.225], [2.246, 6.937, 11.613], [6.607, 2.741, 19.912], [1.118, 3.119, 14.558], [0.17, 8.479, 16.235], [5.81, 5.429, 20.751], [2.673, 7.726, 15.091], [7.705, 7.771, 20.178], [4.922, 6.728, 12.584], [7.267, 1.858, 13.028], [4.582, 1.546, 20.278]]}, "structure_after_r2SCAN": {"cell_angstrom": [10.5, 10.5, 30.0], "elements": "O O O O Si O O Si O O O Si O O Si O O Si O O O O O O O O O O Si O Si O Si O O Si O Si O O O O Si O Si O O Si O O Si Si Si O O Si O O O O O Si Si O Si Si O Si Si Si O O O O O O O O O O Hf Hf Hf Hf Hf O Hf O O Hf Hf O O O O O O O O Hf O O O Hf Hf O Hf O O Hf Hf O Hf O O Hf O O O O O O Hf O O Hf Hf Hf O O Hf Hf Hf O Hf O O O O O O O O O Ba O O O Ba O Ba O O Ba O O Eu Ba O Ba Eu", "tags": "01000010101100001000110010110110011101110110101010101000111111100011011021212121222121112212122222112212122111122221211112211211211122221111122111111111111111111", "positions_angstrom": [[1.927, 1.31, 7.884], [8.79, 10.157, 12.505], [3.949, 4.829, 6.113], [0.362, 1.265, 5.763], [1.901, 1.433, 6.251], [4.692, 8.739, 5.628], [9.068, 5.981, 15.961], [2.369, 4.428, 6.242], [1.626, 2.279, 18.902], [0.579, 6.617, 7.686], [1.256, 6.024, 13.957], [5.219, 6.637, 14.046], [9.398, 4.539, 7.464], [5.057, 4.369, 8.313], [8.849, 8.543, 6.308], [2.846, 0.21, 5.736], [9.814, 7.769, 10.163], [0.757, 1.27, 9.0], [10.086, 7.746, 5.587], [2.122, 8.178, 6.108], [8.113, 9.695, 9.939], [8.755, 3.533, 11.075], [7.41, 8.107, 5.675], [7.438, 3.297, 8.689], [3.635, 3.1, 10.402], [5.612, 6.641, 6.922], [4.774, 7.915, 9.808], [2.065, 0.93, 10.26], [5.364, 5.053, 6.882], [2.001, 3.739, 16.498], [2.92, 1.895, 11.272], [6.166, 9.104, 7.747], [8.04, 3.655, 7.212], [2.018, 2.128, 12.56], [0.012, 5.11, 9.769], [8.849, 6.83, 11.041], [9.86, 1.13, 8.196], [9.443, 9.022, 9.198], [4.226, 1.025, 11.951], [0.337, 2.576, 9.906], [2.357, 2.89, 5.689], [7.774, 7.807, 11.798], [7.549, 4.164, 10.096], [6.804, 4.389, 6.401], [2.416, 2.512, 17.513], [1.598, 4.3, 7.698], [3.716, 8.9, 11.725], [5.981, 8.136, 6.439], [6.267, 9.897, 11.987], [1.528, 5.65, 5.488], [4.758, 10.103, 11.371], [9.491, 1.085, 6.608], [4.613, 4.306, 9.914], [8.904, 10.156, 6.157], [3.611, 9.394, 7.934], [0.962, 7.053, 6.169], [2.266, 1.308, 16.432], [0.778, 4.361, 11.975], [7.964, 5.749, 10.178], [0.277, 9.951, 9.384], [6.064, 3.977, 10.731], [7.774, 9.432, 11.511], [3.937, 7.178, 11.154], [8.875, 8.168, 7.882], [4.966, 9.235, 8.826], [0.256, 5.11, 8.202], [3.95, 5.681, 10.367], [10.372, 3.82, 10.744], [3.306, 9.262, 6.335], [1.012, 5.978, 12.391], [5.088, 10.485, 9.816], [8.444, 2.309, 6.388], [2.286, 6.469, 24.081], [2.305, 0.061, 20.475], [2.282, 1.22, 24.084], [5.668, 4.377, 16.531], [5.783, 8.909, 24.14], [1.88, 9.789, 14.444], [4.03, 1.259, 22.13], [4.076, 0.286, 18.286], [9.284, 5.098, 22.61], [4.034, 2.512, 23.714], [0.535, 7.761, 23.712], [9.125, 4.124, 18.883], [7.532, 7.762, 23.712], [2.659, 8.947, 16.85], [0.597, 6.282, 20.027], [9.228, 10.38, 20.47], [7.533, 1.262, 22.129], [0.534, 2.511, 23.713], [0.478, 0.89, 19.881], [2.284, 8.91, 24.144], [8.001, 3.163, 14.71], [0.535, 3.983, 22.324], [0.53, 1.26, 22.128], [2.284, 3.661, 24.142], [9.282, 6.466, 24.082], [7.531, 6.511, 22.127], [4.552, 8.248, 19.404], [0.091, 6.697, 16.978], [5.782, 6.468, 24.082], [9.284, 3.657, 24.135], [2.061, 7.644, 19.743], [2.286, 10.348, 22.615], [1.007, 10.153, 16.236], [5.783, 1.219, 24.084], [5.783, 5.098, 22.611], [6.695, 6.057, 14.426], [9.324, 5.297, 20.522], [7.54, 4.715, 15.844], [2.881, 9.305, 18.813], [7.533, 9.235, 22.324], [5.784, 10.348, 22.614], [9.284, 8.906, 24.135], [5.784, 3.66, 24.139], [7.622, 1.095, 19.878], [4.031, 6.509, 22.125], [6.974, 0.531, 15.037], [4.218, 5.731, 18.253], [0.84, 10.21, 18.324], [7.735, 0.572, 17.95], [4.033, 3.982, 22.324], [4.033, 7.76, 23.712], [0.283, 5.012, 18.353], [9.387, 2.342, 19.715], [7.534, 2.512, 23.712], [5.78, 4.398, 18.639], [8.202, 1.473, 16.234], [4.034, 9.233, 22.325], [2.272, 5.219, 20.512], [3.548, 4.986, 16.56], [3.834, 6.555, 20.057], [9.285, 10.348, 22.612], [0.537, 9.234, 22.325], [2.284, 5.097, 22.612], [7.533, 3.984, 22.323], [5.974, 0.126, 20.489], [9.995, 7.424, 18.713], [3.907, 3.102, 17.972], [2.065, 6.358, 16.603], [7.494, 5.312, 18.29], [9.284, 1.216, 24.085], [0.533, 6.509, 22.127], [4.04, 5.704, 14.741], [1.053, 9.761, 11.981], [4.94, 8.098, 14.718], [9.951, 0.852, 15.664], [9.906, 6.414, 12.199], [8.181, 8.427, 14.634], [8.475, 3.283, 17.144], [4.536, 10.544, 15.784], [2.169, 6.912, 11.647], [6.36, 2.706, 19.506], [0.678, 3.078, 14.414], [0.017, 8.379, 15.911], [5.569, 5.379, 20.41], [2.555, 7.698, 14.869], [7.466, 7.765, 19.829], [4.884, 6.722, 12.448], [7.029, 1.913, 12.811], [4.259, 1.606, 19.918]]}, "run_times": ["melt and quench of 2 cells with the learned potential PET-MAD, 64 runs (161 atoms): 1,944 to 5,264 s each on 4 vCPUs (AMD EPYC, Intel Xeon).", "r²SCAN relaxation in VASP, 128 runs (161 atoms): 1,142 to 6,429 s each on 16 vCPUs (AMD EPYC, Intel Xeon).", "HSE06 single point in VASP, 4 runs (161 atoms): 1,401 to 2,580 s each on 16 vCPUs (AMD EPYC)."]}